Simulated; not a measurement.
{"formula": "Ba3Bi2O6", "space_group": "I4/mmm", "property": "shifts of the vibrations at Γ with pressure", "method": {"name": "harmonic modes at Γ, from force constants by perturbation theory in r²SCAN, in cells with 2% less and more volume, with the shape and atoms relaxed", "program": "The DFT code, with our own scripts for the modes and their slopes", "known_error": "In our tests on 14 insulators without moments, half of 62 measured slopes, all under 10 cm⁻¹ per GPa, were met within 0.4, and nine in ten within 1.1."}, "notes": ["A Grüneisen parameter is −d ln ν/d ln V, and a slope is that times the frequency over the bulk modulus, both at zero pressure and 0 K.", "Under 50 cm⁻¹ neither a Grüneisen parameter nor a slope counts as a value, since a small error in the forces can change them much.", "In our tests, two codes' Grüneisen parameters differed by up to 0.15 for lines above 170 cm⁻¹, and mostly by up to 0.4 for those from 90 to 150, and none under 90 was compared. For a line near 90 cm⁻¹ that pressure softens fast, they were −5.9 and −4.4.", "Polar modes are taken at their transverse frequencies.", "Wavevectors q are in the reciprocal axes of the conventional cell.", "The vibrations are calculated without spin–orbit coupling, which can shift them with such heavy atoms."], "caution": "Some of these results are doubtful; see the notes after them.", "structure": {"cell": {"a": 4.569, "c": 20.377}, "sites": [["Ba", "2a", 0, 0, 0], ["Ba", "4e", 0, 0, 0.1808], ["Bi", "4e", 0, 0, 0.4067], ["O", "4e", 0, 0, 0.3041], ["O", "8g", 0, 0.5, 0.0927]], "relaxed_in": "r²SCAN", "starting_structure": "a calculated one, made by putting other elements into a structure from the Materials Project or the Crystallography Open Database and relaxing it with the learned potential PET-OMat"}, "values": {"highest_mode_slope_cm-1_per_GPa": 4.3, "highest_mode_gruneisen_parameter": 0.58, "least_gruneisen_parameter_of_modes_from_50_cm-1": 0.54, "modes": [{"frequency_cm-1": 41, "symmetry": "Eu", "allowed_in": "infrared", "gruneisen_parameter": null, "slope_cm-1_per_GPa": null, "kinetic_energy_and_motion": "Ba 83%"}, {"frequency_cm-1": 42, "symmetry": "Eg", "allowed_in": "Raman", "gruneisen_parameter": null, "slope_cm-1_per_GPa": null, "kinetic_energy_and_motion": "Ba 69%, Bi 26%"}, {"frequency_cm-1": 57, "symmetry": "Eg", "allowed_in": "Raman", "gruneisen_parameter": 3.5, "slope_cm-1_per_GPa": 2.6, "kinetic_energy_and_motion": "Bi 45%, O 37%, Ba 19%"}, {"frequency_cm-1": 71, "symmetry": "Eu", "allowed_in": "infrared", "gruneisen_parameter": 4.1, "slope_cm-1_per_GPa": 3.8, "kinetic_energy_and_motion": "Ba 58%, O 30%"}, {"frequency_cm-1": 97, "symmetry": "A2u", "allowed_in": "infrared", "gruneisen_parameter": 3.6, "slope_cm-1_per_GPa": 4.5, "kinetic_energy_and_motion": "Ba 62%, Bi 28%"}, {"frequency_cm-1": 102, "symmetry": "A1g", "allowed_in": "Raman", "gruneisen_parameter": 1.7, "slope_cm-1_per_GPa": 2.3, "kinetic_energy_and_motion": "Bi 91%"}, {"frequency_cm-1": 119, "symmetry": "Eu", "allowed_in": "infrared", "gruneisen_parameter": 4.3, "slope_cm-1_per_GPa": 6.6, "kinetic_energy_and_motion": "O 72%, Bi 16%"}, {"frequency_cm-1": 137, "symmetry": "A1g", "allowed_in": "Raman", "gruneisen_parameter": 1.5, "slope_cm-1_per_GPa": 2.7, "kinetic_energy_and_motion": "Ba 96%"}, {"frequency_cm-1": 139, "symmetry": "Eg", "allowed_in": "Raman", "gruneisen_parameter": 6.3, "slope_cm-1_per_GPa": 11.3, "kinetic_energy_and_motion": "O 72%, Bi 19%; stretches Bi–O"}, {"frequency_cm-1": 141, "symmetry": "A2u", "allowed_in": "infrared", "gruneisen_parameter": 1.3, "slope_cm-1_per_GPa": 2.3, "kinetic_energy_and_motion": "Ba 88%"}, {"frequency_cm-1": 155, "symmetry": "B2u", "allowed_in": "neither Raman nor infrared", "gruneisen_parameter": 1.5, "slope_cm-1_per_GPa": 3.0, "kinetic_energy_and_motion": "O 100%"}, {"frequency_cm-1": 160, "symmetry": "Eu", "allowed_in": "infrared", "gruneisen_parameter": 3.3, "slope_cm-1_per_GPa": 6.8, "kinetic_energy_and_motion": "O 75%, Bi 23%"}, {"frequency_cm-1": 172, "symmetry": "Eg", "allowed_in": "Raman", "gruneisen_parameter": 2.41, "slope_cm-1_per_GPa": 5.3, "kinetic_energy_and_motion": "O 90%"}, {"frequency_cm-1": 202, "symmetry": "B1g", "allowed_in": "Raman", "gruneisen_parameter": 1.19, "slope_cm-1_per_GPa": 3.1, "kinetic_energy_and_motion": "O 100%"}, {"frequency_cm-1": 214, "symmetry": "A2u", "allowed_in": "infrared", "gruneisen_parameter": 0.54, "slope_cm-1_per_GPa": 1.5, "kinetic_energy_and_motion": "O 75%, Bi 20%"}, {"frequency_cm-1": 227, "symmetry": "Eg", "allowed_in": "Raman", "gruneisen_parameter": 2.62, "slope_cm-1_per_GPa": 7.6, "kinetic_energy_and_motion": "O 97%; stretches Bi–O"}, {"frequency_cm-1": 229, "symmetry": "Eu", "allowed_in": "infrared", "gruneisen_parameter": 3.91, "slope_cm-1_per_GPa": 11.5, "kinetic_energy_and_motion": "O 99%; stretches Bi–O"}, {"frequency_cm-1": 293, "symmetry": "A1g", "allowed_in": "Raman", "gruneisen_parameter": 1.01, "slope_cm-1_per_GPa": 3.8, "kinetic_energy_and_motion": "O 94%"}, {"frequency_cm-1": 532, "symmetry": "A2u", "allowed_in": "infrared", "gruneisen_parameter": 0.55, "slope_cm-1_per_GPa": 3.8, "kinetic_energy_and_motion": "O 95%; stretches Bi–O"}, {"frequency_cm-1": 572, "symmetry": "A1g", "allowed_in": "Raman", "gruneisen_parameter": 0.58, "slope_cm-1_per_GPa": 4.3, "kinetic_energy_and_motion": "O 95%; stretches Bi–O"}], "bulk_modulus_GPa": 78, "percent_change_of_axes_for_1_percent_of_volume": {"a": 0.3, "c": 0.4}}, "ground_state": {"method": "r²SCAN", "program": "dft", "energy_above_hull_meV_per_atom": 42, "magnetic_order": "none"}, "notes_on_the_results": {"notes": ["Its harmonic spectrum, by frozen waves, has a mode of 97i cm⁻¹ at q = (1/2, 1/2, 0), so the crystal may distort at 0 K, and all of this is for the undistorted structure.", "The remaining notes are on the crystal's structure and ground state.", "The crystal lies 42 meV per atom above another structure of this formula, one built by analogy with a form of Ba₃Sb₂O₆, in space group P-1.", "At its size, the gap in r²SCAN is typically 20 to 40% too narrow, by our tests, and can be under half the real one."]}, "run_times": {"this_property": ["r²SCAN relaxation in a fixed cell, 5 runs (11 atoms, 243 k-points): from 8 s (3 steps) to 13 s (5 steps) on 16 vCPUs (AMD EPYC), summing to 55 s.", "r²SCAN DFPT Γ-point phonons with their ground state, 4 runs (11 atoms): from 46 s (100 k-points) to 99 s (512 k-points) on 16 vCPUs (Intel Xeon), summing to 5.5 min.", "Together these used 1.7 vCPU-hours."]}}